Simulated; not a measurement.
{"title": "H₂O forming from OH and a neighbouring OH, on bare hexagonal La₂O₃(0001) (after 2 HBr)", "sort": "an anion's removal by a neighbour's proton", "process": "chemical etching, by neutral molecules or atoms in a vacuum, with no ions, light or solvent", "equation": "*OH + *OH → *O + H₂O(g)", "notation": "A star marks an atom that is bound to the rest of the solid, a dot a dangling bond, and (g) one molecule or atom in the gas.", "surface": "bare hexagonal La₂O₃(0001). The surface had already been through *La + *O + HBr(g) → *La–Br + *O–H. Then came *La + *O + HBr(g) → *La–Br + *O–H. Each earlier step gave the lowest such product that a search found, whatever its barrier. Their halogens were then tried in other places nearby, which gave no form over 0.1 eV lower.", "series": [{"series": "An anion takes a neighbour's proton and leaves (the earlier steps: 2 × HBr)", "what_changes": "the surface and its site", "here": "bare hexagonal La₂O₃(0001); OH"}], "method": {"slab": "The slab was cut from the bulk crystal, with 2 layers of five planes, of which the lowest is held. Its back is bare and relaxed. For this record DFT relaxed all but the 45 held atoms of the slab's 94 (La₃₆H₂O₅₄Br₂), in a periodic cell of 11.79 by 11.79 Å at 120° (1.20 nm²) that is 25 Å high. The cell's sides and the held atoms' places were set beforehand, with our DFT code, another plane-wave PAW code.", "dft": "Plane-wave PAW DFT in VASP 6.6.1, with a cutoff of 500 eV, the Γ point alone, Gaussian smearing of 0.01 eV and a dipole correction. Each gas is one molecule in a box, at the same cutoff. The PAW datasets are VASP's Br_GW, H_GW, La_GW and O_GW_new, whose projectors are applied in real space on slabs. Structures were converged on r²SCAN+rVV10's own forces, to 0.03 eV/Å unless a doubt says otherwise, by our optimiser, in which a learned potential only chooses the next point. Each energy is then a single point from a fresh start, with its total moment held at a whole number. Where a closed shell on a slab had orbitals that polarise easily, or a narrow gap, a start with opposed moments was tried too, and a triplet if that won, if the gap was narrow or, in r²SCAN+rVV10, if one atom had filled and empty levels close together. A molecule with a small gap was tried at other total moments. Other methods began from r²SCAN+rVV10's moments, and on a slab kept an open shell's total. The lowest state is given, and that search can miss a lower one. The values in HSE06-D3(BJ), rev-vdW-DF2 and RPBE are such single points on r²SCAN+rVV10's structures, and not those methods' own minima or saddles. RPBE has no dispersion term, so can put a state that dispersion binds, as it does a large adsorbed molecule, far too high. Short launches in RPBE start each run, seed its spins, and print the charges of r²SCAN+rVV10's orbitals, which they then hold still. Their energies and forces, of which VASP can warn, aren't used. HSE06's exact exchange is on VASP's coarser grid (PRECFOCK = Fast), which by an estimate puts about 1% of such cases off by 0.02 to 0.05 eV, or over 10% of a small value.", "search": "Paths were searched with the potential PET-MAD (PET-MAD-S 1.6, learned from r²SCAN without spin), with D3(BJ) added. From 2 choices of reacting atoms it relaxed 99 poses with the bonds half made, tried to climb from 5 of them to saddles, and drove the bonds from 10 other starts, and found 12 paths, repeats included. 2 of the lowest paths were then tried in DFT. The record gives the lowest, preferring those without side reactions. Each saddle has a negative curvature in DFT, and was followed down on both sides. A lower path, or another reaction altogether, may exist. Beside those counts, a second search from 22 new starts, with another learned potential, offered DFT one further path. The path that is given came from it. The lowest product was also sought by a second search, from new starts.", "zero_point_terms": "They are harmonic, from the vibrations of 14 atoms at and around the reacting bonds, with all the others held. DFT's are from central differences of 0.03 Å, which soften the turning of an X–H, so that a free H₂'s or HF's reads up to about 200i cm⁻¹. "}, "known_errors": ["This sort of step hasn't been checked against measurements. Where 17 saddles from the same search were set against experiments, mostly for small molecules on silicon and metals, r²SCAN+rVV10's energy from the gas was off by 0.38 eV on average (70% of their mean size), and too low in 16. These checks, and any counts of repeated searches, are from calculations in our DFT code, another code. The quickest 26 of 28 steps that were searched afresh in both codes had the same sort of outcome, though in one a search found only a part of the path. Their r²SCAN+rVV10 barriers and other energies differed by a mean 0.018 eV (under 2%), and by at most 0.05 eV but for two reaction energies (0.13 and 0.28 eV), whose searches probably found different products. The other 2 weren't compared.", "In a random 44 steps with a whole barrier, a harder search from another seed moved that by a mean 0.04 eV (3%), and lowered no highest saddle by over 0.05 eV, but in two it found only a barrier 0.3 or 0.5 eV (5 or 48%) higher. Of eight with a partial or stray path, it lowered one by 1.05 eV (75% of those barriers' mean). Of 11 with no barrier, it gave a saddle in one. ", "Energies are electronic ones, extrapolated to no smearing, with no zero-point, thermal or entropy terms and no spin–orbit coupling. They hold for this slab and coverage, and the slab's size wasn't varied for this case.", "A surface that earlier steps prepared may not be in its lowest form. "], "reacting_bonds": {"mechanism_searched": "A proton moves from OH to OH, which leaves as H₂O.", "site_and_mechanism": "directly", "bonds_to_form": ["O86–H92"], "bonds_to_break": ["O82–H92"], "bonds_free_to_break_or_stay": ["O86–La74", "O86–La77", "O86–La78"]}, "outcome": "One saddle was found on the path. The step's largest rise is from the surface before the step to the products apart. The path's end is barely a minimum, and would hardly last. Once what leaves is taken away, Br91 moves by 1.7 Å and bonds to La74. No path with both motions was calculated, and one may rise higher.", "values": [{"quantity": "barrier", "definition": "The energy of the saddle less that of the surface before the step.", "eV": {"r²SCAN+rVV10": 1.12, "HSE06-D3(BJ)": 1.12, "rev-vdW-DF2": 1.07, "RPBE": 1.22}, "agreement": "The slab's 3 methods with dispersion span 0.05 eV, or 4% of r²SCAN+rVV10's value.", "zero_point_term_to_add_eV": {"r²SCAN+rVV10": -0.04}}, {"quantity": "reverse barrier", "definition": "The energy of the saddle less that of the path's end.", "eV": {"r²SCAN+rVV10": 0.01, "HSE06-D3(BJ)": 0.01, "rev-vdW-DF2": 0.01, "RPBE": 0.02}, "agreement": "The slab's 3 methods with dispersion span 0.00 eV.", "zero_point_term_to_add_eV": {"r²SCAN+rVV10": -0.05}}, {"quantity": "largest rise", "definition": "Each method's own largest rise from one state to a later one, between the reactants and the products, among the states that it calculated. In r²SCAN+rVV10 it's from the surface before the step to the products apart.", "eV": {"r²SCAN+rVV10": 1.6, "HSE06-D3(BJ)": 1.58, "rev-vdW-DF2": 1.42, "RPBE": 1.22}, "agreement": "The slab's 3 methods with dispersion span 0.18 eV, or 11% of r²SCAN+rVV10's value.", "zero_point_term_to_add_eV": {"r²SCAN+rVV10": -0.06}}, {"quantity": "reaction energy", "definition": "The energy of the products apart less that of the surface before the step. It's negative where the step releases energy. The surface after was relaxed from this path's end, and may not be in its lowest form.", "eV": {"r²SCAN+rVV10": 1.6, "HSE06-D3(BJ)": 1.58, "rev-vdW-DF2": 1.42, "RPBE": 1.13}, "agreement": "The slab's 3 methods with dispersion agree on the sign, and span 0.18 eV, or 11% of r²SCAN+rVV10's value. RPBE, without dispersion, has the same sign as r²SCAN+rVV10.", "zero_point_term_to_add_eV": {"r²SCAN+rVV10": -0.06}}, {"quantity": "reaction energy before anything leaves", "definition": "The energy of the path's end less that of the surface before the step.", "eV": {"r²SCAN+rVV10": 1.11, "HSE06-D3(BJ)": 1.11, "rev-vdW-DF2": 1.06, "RPBE": 1.21}, "agreement": "The slab's 3 methods with dispersion agree on the sign, and span 0.05 eV, or 5% of r²SCAN+rVV10's value. RPBE, without dispersion, has the same sign as r²SCAN+rVV10.", "zero_point_term_to_add_eV": {"r²SCAN+rVV10": 0.01}}, {"quantity": "desorption energy of what leaves", "definition": "The energy of the products apart less that of the path's end. It includes the surface's relaxation afterwards, and no barrier to it was searched for.", "eV": {"r²SCAN+rVV10": 0.49, "HSE06-D3(BJ)": 0.47, "rev-vdW-DF2": 0.36, "RPBE": -0.08}, "agreement": "The slab's 3 methods with dispersion agree on the sign, and span 0.13 eV, or 27% of r²SCAN+rVV10's value. RPBE, without dispersion, has the opposite sign to r²SCAN+rVV10.", "zero_point_term_to_add_eV": {"r²SCAN+rVV10": -0.08}}], "rate_constants": {"about": "log₁₀ of rates in s⁻¹ over one saddle at one site, by harmonic transition-state theory. Each takes its method's energies, and r²SCAN+rVV10's quantum vibrations of the atoms that the zero-point terms cover, with those under 50 cm⁻¹ raised to that. The spread is that of the methods with dispersion. It isn't the whole error, since tunnelling, other paths, anharmonic motion and the other atoms' entropy are left out. None is given where a barrier is too low for the theory, or from a molecule that the method binds by under 3kT. They haven't been checked against measurements, and aren't rates of growth or etching.", "tables": [{"of": "From the surface before the step over the saddle. The products lie above this saddle, so the whole step can be far slower.", "rates": [{"celsius": 25, "log10_per_second": {"r²SCAN+rVV10": -5.7, "HSE06-D3(BJ)": -5.8, "rev-vdW-DF2": -5.0, "RPBE": -7.5}, "spread_in_decades": 0.8}, {"celsius": 250, "log10_per_second": {"r²SCAN+rVV10": 2.1, "HSE06-D3(BJ)": 2.0, "rev-vdW-DF2": 2.5, "RPBE": 1.1}, "spread_in_decades": 0.5}, {"celsius": 600, "log10_per_second": {"r²SCAN+rVV10": 6.2, "HSE06-D3(BJ)": 6.1, "rev-vdW-DF2": 6.4, "RPBE": 5.5}, "spread_in_decades": 0.3}]}]}, "notes": ["A separate search over sites and conformers found no product of this equation alone that lies more than 0.05 eV below this path's."], "states": {"about": "All of these are r²SCAN+rVV10's, unless a key names another method. An atom's number is its place in the cell, and a bonded neighbour is any atom within about 1.3 times the sum of the covalent radii, which at a saddle can be a mere contact. Energies count from the surface before the step, with any arriving gas far away. An imaginary wavenumber is from DFT's curvature along a direction that the optimiser's model gave, so its size is roughly a lower limit. Stiff vibrations are the harmonic ones above 1300 cm⁻¹, of the atoms around the reacting bonds alone. A slab's gap and edges are those of the whole thin slab at its k-points, surface states and underside included, so they aren't the material's own. Where a molecule has no bound empty level, its LUMO is a state of its box. The dipole is the whole cell's, and is positive where its positive end is on top. Bader's charges are from VASP's smooth valence density, in basins that critic2 found, and in tests lay up to 0.23 e from those of our DFT code (about 6% of Si's, and 10% of H's). ", "in_order": [{"state": "the surface before the step", "is": "a minimum", "energy_eV": 0.0, "lengths_Å": {"O86–H92": 3.98, "O82–H92": 0.97, "O86–La74": 2.61, "O86–La77": 2.57, "O86–La78": 2.55}, "stiff_vibrations_per_cm": [3767, 3768], "bonded_neighbours_Å": {"La74": "O83 2.36, O68 2.49, O69 2.53, O65 2.54, O82 2.61, O86 2.61, Br93 3.15", "La77": "O85 2.32, O89 2.33, O72 2.38, O86 2.57, O71 2.61, O68 2.81", "La78": "O87 2.31, O90 2.36, O69 2.36, O86 2.55, O72 2.88, O70 2.89, Br91 3.28", "O82": "H92 0.97, La79 2.56, La73 2.57, La74 2.61", "O86": "H94 0.97, La78 2.55, La77 2.57, La74 2.61", "H92": "O82 0.97"}, "bader_charges_e": {"La74": 2.1, "La77": 2.09, "La78": 2.09, "O82": -1.4, "O86": -1.4, "H92": 0.63}, "gap_eV": {"r²SCAN+rVV10": 4.18, "HSE06-D3(BJ)": 5.21}, "band_edges_from_the_vacuum_eV": {"r²SCAN+rVV10": {"highest_filled": -6.45, "lowest_empty": -2.28}, "HSE06-D3(BJ)": {"highest_filled": -7.09, "lowest_empty": -1.87}}, "dipole_e_Å": -0.55}, {"state": "the path's start", "is": "a minimum", "energy_eV": 0.0, "lengths_Å": {"O86–H92": 3.97, "O82–H92": 0.97, "O86–La74": 2.61, "O86–La77": 2.57, "O86–La78": 2.55}}, {"state": "the saddle", "is": "a saddle", "energy_eV": 1.12, "lengths_Å": {"O86–H92": 1.09, "O82–H92": 1.4, "O86–La74": 2.63, "O86–La77": 2.78, "O86–La78": 4.47}, "angles_deg": {"O82–H92–O86": 156, "La74–O86–H92": 71, "La77–O86–H92": 129, "La78–O86–H92": 136}, "imaginary_wavenumber_per_cm": 232, "stiff_vibrations_per_cm": [1438, 1797, 3760], "bonded_neighbours_Å": {"La74": "O83 2.36, O69 2.41, O65 2.49, O82 2.53, O68 2.59, O86 2.63, Br93 3.16", "La77": "O85 2.29, O89 2.32, O72 2.48, O71 2.77, O86 2.78, O68 2.79, Br91 3.20", "La78": "O87 2.30, O69 2.31, O90 2.32, O70 2.62, O72 2.93, Br91 3.01", "O82": "La79 2.33, La73 2.39, La74 2.53", "O86": "H94 0.97, H92 1.09, La74 2.63, La77 2.78", "H92": "O86 1.09"}, "bader_charges_e": {"La74": 2.07, "La77": 2.09, "La78": 2.04, "O82": -1.36, "O86": -1.36, "H92": 0.64}, "gap_eV": {"r²SCAN+rVV10": 4.09, "HSE06-D3(BJ)": 5.12}, "dipole_e_Å": -0.53, "other_bonds_since_the_reactants": "La77–Br91 formed, and La79–Br91 parted"}, {"state": "the path's end", "is": "a minimum", "energy_eV": 1.11, "lengths_Å": {"O86–H92": 1.03, "O82–H92": 1.57, "O86–La74": 2.67, "O86–La77": 2.82, "O86–La78": 4.45}, "stiff_vibrations_per_cm": [1516, 2508, 3751], "bonded_neighbours_Å": {"La74": "O83 2.36, O69 2.42, O65 2.49, O82 2.49, O68 2.58, O86 2.67, Br93 3.17", "La77": "O85 2.29, O89 2.31, O72 2.48, O71 2.71, O68 2.80, O86 2.82, Br91 3.21", "La78": "O87 2.30, O69 2.31, O90 2.32, O70 2.62, O72 2.94, Br91 3.02", "O82": "La79 2.32, La73 2.37, La74 2.49", "O86": "H94 0.97, H92 1.03, La74 2.67, La77 2.82", "H92": "O86 1.03"}, "bader_charges_e": {"La74": 2.07, "La77": 2.09, "La78": 2.04, "O82": -1.36, "O86": -1.39, "H92": 0.66}, "gap_eV": {"r²SCAN+rVV10": 4.09, "HSE06-D3(BJ)": 5.12}, "dipole_e_Å": -0.51, "other_bonds_since_the_reactants": "La77–Br91 formed, and La79–Br91 parted"}, {"state": "the surface after the step", "is": "a minimum", "bonded_neighbours_Å": {"La74": "O82 2.28, O83 2.34, O68 2.48, O65 2.64, O69 2.93, Br91 3.13, Br93 3.37", "La77": "O89 2.30, O85 2.31, O71 2.49, O72 2.60, O68 2.66, Br91 3.11", "La78": "O90 2.31, O87 2.33, O69 2.39, O70 2.53, O72 2.75, Br91 3.11", "O82": "La74 2.28, La79 2.33, La73 2.33"}, "bader_charges_e": {"La74": 2.06, "La77": 2.06, "La78": 2.05, "O82": -1.35}, "gap_eV": {"r²SCAN+rVV10": 4.09, "HSE06-D3(BJ)": 5.07}, "band_edges_from_the_vacuum_eV": {"r²SCAN+rVV10": {"highest_filled": -6.51, "lowest_empty": -2.41}, "HSE06-D3(BJ)": {"highest_filled": -7.09, "lowest_empty": -2.01}}, "dipole_e_Å": -0.62, "other_bonds_since_the_reactants": "La74–Br91 and La77–Br91 formed, and La63–O90, La79–Br91 and La81–Br91 parted"}, {"state": "the leaving gas", "is": "a molecule of H₂O", "lengths_Å": {"O86–H92": 0.96}, "stiff_vibrations_per_cm": [1638, 3784, 3888], "bonded_neighbours_Å": {"O86": "H94 0.96, H92 0.96", "H92": "O86 0.96"}, "bader_charges_e": {"O86": -1.24, "H92": 0.61}, "homo_lumo_gap_eV": {"r²SCAN+rVV10": 7.2, "HSE06-D3(BJ)": 7.96}}]}, "structures": {"about": "Positions in Å of the reacting groups and the atoms that hold them, with the vacuum along +z. The minima and saddles are r²SCAN+rVV10's. The slab is periodic in its plane, so two bonded atoms may be printed a cell apart.", "the path's start": "O65 -1.66 3.02 14.38; O68 1.83 3.47 14.35; O69 0.48 6.74 14.37; O70 1.70 10.35 14.15; O71 5.93 3.47 14.29; O72 3.85 6.34 14.26; La73 2.05 1.06 15.76; La74 -0.06 4.56 15.57; La77 4.03 4.49 15.75; La78 1.98 7.96 15.74; La79 -1.97 1.11 15.74; O82 0.04 2.27 16.80; O83 -2.06 5.73 15.08; O85 3.98 2.23 16.29; O86 1.98 5.63 16.80; O87 0.02 9.04 16.32; O89 5.94 5.62 16.48; O90 3.98 9.04 15.11; Br91 3.82 9.15 18.17; H92 -0.06 2.36 17.75; Br93 -1.71 5.43 18.09; H94 1.86 5.66 17.76", "the saddle": "O65 -1.77 3.11 14.27; O68 1.90 3.50 14.24; O69 0.63 6.61 14.52; O70 1.75 10.24 14.13; O71 5.98 3.41 14.24; O72 3.93 6.43 14.31; La73 1.99 1.06 15.72; La74 -0.13 4.53 15.48; La77 3.98 4.47 15.84; La78 1.96 8.12 15.66; La79 -1.83 1.24 15.75; O82 0.10 2.26 16.57; O83 -2.06 5.81 15.03; O85 3.99 2.21 16.16; O86 1.68 3.97 17.31; O87 -0.01 9.10 16.32; O89 5.98 5.48 16.43; O90 4.03 9.15 15.58; Br91 3.26 6.72 17.99; H92 0.98 3.14 17.23; Br93 -1.69 5.53 18.03; H94 1.61 4.40 18.17", "the path's end": "O65 -1.79 3.11 14.26; O68 1.90 3.49 14.25; O69 0.65 6.59 14.53; O70 1.75 10.24 14.13; O71 5.96 3.42 14.26; O72 3.94 6.43 14.30; La73 1.97 1.08 15.72; La74 -0.13 4.51 15.48; La77 4.00 4.48 15.82; La78 1.95 8.12 15.66; La79 -1.84 1.24 15.75; O82 0.08 2.26 16.54; O83 -2.05 5.81 15.03; O85 3.98 2.21 16.18; O86 1.69 4.02 17.37; O87 -0.02 9.10 16.32; O89 5.99 5.48 16.44; O90 4.03 9.15 15.59; Br91 3.28 6.73 17.99; H92 1.04 3.22 17.34; Br93 -1.71 5.54 18.03; H94 1.63 4.49 18.21"}, "run_times": ["search for the lowest product with the learned potential PET-MAD and D3(BJ), 3 runs (92 to 94 atoms): 249 to 421 s each on 16 vCPUs (AMD EPYC).", "r²SCAN+rVV10 relaxation in VASP, with the learned potential PET-MAD choosing the steps, 13 runs (90 to 94 atoms): 608 to 2,064 s each on 32 vCPUs (AMD EPYC, Intel Xeon).", "r²SCAN+rVV10 single point in VASP, after a rough start in RPBE, 17 runs (90 to 94 atoms): 427 to 1,246 s each on 32 vCPUs (AMD EPYC, Intel Xeon).", "r²SCAN+rVV10 relaxation of a molecule in VASP, with the learned potential PET-MAD choosing the steps, 2 runs (2 to 3 atoms): 61 to 93 s each on 8 vCPUs (AMD EPYC).", "r²SCAN+rVV10 single point of a molecule in VASP, after a rough start in RPBE, 2 runs (2 to 3 atoms): 91 to 95 s each on 8 vCPUs (AMD EPYC).", "relaxations with the learned potential PET-MAD and D3(BJ), 3 runs (91 to 94 atoms): 187 to 573 s each on 8 vCPUs (AMD EPYC).", "search for the step's paths with the learned potential PET-MAD and D3(BJ) (94 atoms): 1,750 s on 16 vCPUs (AMD EPYC).", "starts for a second search with the learned potential PET-MAD and D3(BJ) (94 atoms): 473 s on 8 vCPUs (AMD EPYC).", "searches for saddles and their ends with a learned potential, and not DFT (94 atoms): 7 s on one shared H100.", "single points on a second search's paths with the learned potential PET-MAD and D3(BJ) (94 atoms): 38 s on 4 vCPUs (Intel Xeon).", "r²SCAN+rVV10 search for saddles and their ends in VASP, with the learned potential PET-MAD choosing the steps (94 atoms): 12,063 s on 32 vCPUs (AMD EPYC).", "first guesses at the step's saddles with the learned potential PET-MAD and D3(BJ) (94 atoms): 433 s on 16 vCPUs (AMD EPYC).", "relaxations with a learned potential, and not DFT (91 atoms): 19 s on one shared H100.", "checks of the proposed structures with the learned potential PET-MAD and D3(BJ) (94 atoms): 29 s on 8 vCPUs (AMD EPYC).", "rev-vdW-DF2 single point of a molecule in VASP, after a rough start in RPBE (3 atoms): 30 s on 8 vCPUs (AMD EPYC).", "RPBE single point of a molecule in VASP, after a rough start in RPBE (3 atoms): 18 s on 8 vCPUs (AMD EPYC).", "HSE06-D3(BJ) single point of a molecule in VASP, after a rough start in RPBE (3 atoms): 26 s on 8 vCPUs (AMD EPYC).", "rev-vdW-DF2 single point in VASP, after a rough start in RPBE, 4 runs (91 to 94 atoms): 589 to 2,165 s each on 16 vCPUs (AMD EPYC).", "RPBE single point in VASP, after a rough start in RPBE, 4 runs (91 to 94 atoms): 588 to 2,078 s each on 16 vCPUs (AMD EPYC).", "HSE06-D3(BJ) single point in VASP, after a rough start in RPBE, 4 runs (91 to 94 atoms): 1,024 to 6,621 s each on 32 vCPUs (AMD EPYC).", "r²SCAN+rVV10 force constants by finite differences in VASP, 4 runs (91 to 94 atoms): 11,727 to 14,559 s each on 32 vCPUs (AMD EPYC, Intel Xeon).", "r²SCAN+rVV10 force constants by finite differences in VASP (3 atoms): 360 s on 8 vCPUs (AMD EPYC)."]}